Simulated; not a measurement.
{"material": "amorphous SiO₂/largely crystalline HfO₂ with an oxide layer of 50% Ti and 50% U", "family": "dipole layers between amorphous silica and largely crystalline hafnia", "design": {"dopant": "U", "codopant": "Ti", "share": 50}, "added_cations_1e14_per_cm2": {"Ti": 3.63, "U": 3.63}, "method": "Learned potentials made this structure. NEP89 quenched the two films, and PET-MAD relaxed them, and then, with every mass set to 25 u, melted the middle of the stack at 5000 K, held it at 3200 K for 4.5 ps, cooled it to 1400 K in 9 ps and then to 100 K, and relaxed it. r²SCAN at 500 eV (PAW, Γ point, dipole correction) then relaxed it for up to 12 steps, towards 0.12 eV/Å. Atoms tagged 0 stayed where the potentials put them, and those tagged 2 moved as one body. The undoped stacks' and crystalline oxides' values were calculated beforehand in the DFT code, with the same PAW files. A threshold shift is the vacuum step of a blank, which is the same stack with a layer of HfO₂, less this stack's.", "check_against_measurements": "This method missed its check: for six elements, differences between mean shifts were 0.32 V off, where 0.25 was allowed and predicting no change gives 0.44. That supports a large change's direction, and not its size. The other quantities are unchecked. Measured with Ti alone, in other stacks: about +0.25 V for 1 nm of its oxide (Maeng et al., Applied Physics Letters 96, 082905, 2010). No measured shift was compared for U.", "limits": "There is no silicon channel, gate metal or fixed charge, and the layer was put at the interface by hand. The potentials have no explicit long-range electrostatics. PET-MAD's energies favour large dipoles more than r²SCAN's do, so it probably exaggerates differences between layers. The slab's free faces can set its gap. The melt's height is fixed by an assumed volume for each oxide, which the added thickness mostly repeats.", "note": "This is one small glass. Its step scatters from glass to glass by 0.6 to 1.2 V, depending on the layer, so only the mean of many is a prediction. A state's shares are as the DFT code divides it among the atoms, and another division would give other shares.", "zero_of_the_shifts": "The blank only adds HfO₂ to HfO₂, which should shift nothing, yet its vacuum step lies 0.26 ± 0.05 V from that of the stack with no layer, for an unknown cause. So the zero of these shifts is unsure by about that much, and those from the blank were mostly more negative than the measured ones. This layer's mean shift is negative from the blank and positive from the stack with no layer, so the calculation doesn't show which way it moves a threshold.", "threshold_shift_of_all_cells_V": {"mean": -0.193, "standard_error": 0.068, "cells": 116, "mean_from_the_stack_with_no_layer": 0.072}, "r2SCAN": {"vacuum_step_hafnia_less_silica_eV": -0.491, "slab_gap_eV": 1.05, "highest_filled_state_shares": {"O": 0.95, "Si": 0.0, "Hf": 0.05, "Ti": 0.0, "U": 0.0}, "lowest_empty_state_shares": {"O": 0.11, "Si": 0.0, "Hf": 0.0, "Ti": 0.0, "U": 0.89}, "threshold_shift_V": -1.363, "largest_force_left_eV_per_angstrom": 0.068, "dopants": {"Ti": {"effective_coordination_number": 4.55, "oxygen_bond_angstrom": 1.898, "share_of_its_oxygens_on_Si": 0.35, "share_of_its_oxygens_on_Hf": 0.6}, "U": {"effective_coordination_number": 4.22, "oxygen_bond_angstrom": 1.998, "share_of_its_oxygens_on_Si": 0.17, "share_of_its_oxygens_on_Hf": 0.5}}, "Si_O_Si_bridges": 43, "oxygens_on_one_Si": 10, "O_O_bonds": 0}, "structure_from_the_learned_potentials": {"cell_angstrom": [10.5, 10.5, 30.0], "elements": "O O O O O O O O O O Si O O Si O Si O Si Si Si O O Si O Si Si O O O O O O O O O Si Si Si Si O O O O Si Si Si Si O O O O O O Si O Si Si Si O Si Si O O O Si O O O O O O O Hf O O Hf O O O Hf Hf O Hf O Hf Hf Hf Hf O Hf O O Hf O O O Hf Hf Hf O O O O O O O O O O O O Hf Hf O Hf Hf O O O Hf O O Hf O O O O O Hf O O O O O O Hf O O Hf O O O O Hf O Ti O O O Ti O U O O O U O O O O O U Ti O O O Ti O O O U O", "tags": "0000001010011001100101110011100000010111111100110101001010111010101111111112112222111122112121221122222111122212112212111111212121221221221122221111111111111111111111111111", "positions_angstrom": [[5.554, 1.892, 6.337], [6.562, 4.452, 5.829], [10.26, 9.547, 7.775], [0.335, 1.472, 8.894], [4.855, 10.169, 7.702], [3.696, 0.195, 5.361], [8.211, 4.481, 12.442], [0.95, 10.071, 5.448], [0.218, 10.107, 18.562], [6.982, 8.707, 7.803], [5.445, 3.518, 6.632], [1.892, 6.919, 14.569], [4.588, 0.765, 11.67], [2.313, 3.588, 6.265], [0.058, 5.784, 8.04], [3.374, 7.224, 9.619], [0.547, 5.478, 10.537], [0.138, 5.9, 6.426], [1.889, 1.726, 8.497], [3.16, 10.396, 14.792], [4.656, 7.613, 8.607], [2.904, 5.629, 9.377], [0.601, 7.51, 13.763], [7.688, 3.622, 9.953], [2.177, 0.62, 5.821], [10.296, 10.442, 9.103], [4.913, 8.521, 17.259], [1.92, 0.468, 12.032], [7.185, 0.491, 11.845], [8.821, 9.131, 5.744], [3.919, 3.954, 6.174], [5.776, 3.847, 8.222], [0.394, 7.495, 6.076], [2.238, 0.575, 7.43], [6.264, 9.827, 5.561], [5.844, 10.222, 11.459], [7.304, 8.705, 6.189], [3.064, 1.345, 11.313], [1.256, 6.066, 9.201], [8.562, 9.651, 20.259], [8.84, 0.16, 9.813], [6.466, 5.573, 10.39], [10.48, 5.601, 16.052], [0.764, 5.194, 12.122], [7.601, 5.665, 6.272], [6.919, 4.729, 9.026], [8.709, 0.652, 11.361], [2.321, 5.347, 12.548], [7.612, 5.646, 7.894], [6.666, 0.102, 16.04], [9.173, 5.46, 5.825], [9.755, 10.296, 12.275], [2.057, 3.175, 7.813], [10.387, 9.056, 6.232], [0.707, 9.69, 10.207], [5.102, 0.3, 6.218], [4.304, 8.205, 12.656], [5.566, 8.991, 8.568], [1.405, 4.464, 20.8], [0.748, 9.869, 11.81], [7.052, 4.315, 11.33], [7.103, 7.134, 5.735], [3.452, 1.4, 14.168], [1.957, 2.213, 5.399], [9.22, 3.214, 12.812], [1.336, 4.87, 5.915], [5.865, 9.651, 9.976], [10.395, 6.303, 12.944], [4.515, 6.787, 13.401], [1.816, 7.639, 9.147], [2.881, 1.472, 9.731], [5.718, 8.932, 12.405], [3.622, 2.516, 15.985], [0.585, 4.959, 18.513], [3.92, 3.913, 14.39], [1.363, 7.24, 23.106], [8.078, 4.061, 16.36], [6.761, 3.832, 19.1], [8.363, 5.874, 24.582], [10.113, 4.575, 24.211], [4.866, 1.991, 23.109], [4.866, 5.871, 24.578], [10.228, 5.802, 20.567], [8.296, 1.581, 20.949], [8.628, 3.74, 18.427], [8.171, 7.872, 19.109], [6.611, 9.824, 24.208], [6.616, 4.578, 24.209], [5.058, 4.558, 20.68], [6.705, 0.258, 20.435], [6.612, 8.351, 22.816], [8.318, 6.845, 20.99], [1.362, 1.989, 23.111], [8.699, 4.466, 20.389], [1.362, 8.68, 24.631], [8.361, 0.622, 24.586], [4.816, 8.182, 19.342], [10.059, 0.593, 20.38], [10.111, 9.825, 24.209], [3.114, 3.101, 22.825], [10.113, 3.101, 22.823], [8.36, 8.681, 24.628], [4.867, 3.431, 24.636], [3.19, 9.453, 19.053], [8.84, 2.564, 14.213], [6.42, 6.655, 19.331], [3.248, 4.307, 18.904], [4.86, 0.622, 24.581], [10.113, 8.351, 22.819], [3.113, 8.352, 22.819], [9.986, 8.036, 14.797], [8.363, 7.239, 23.104], [1.539, 3.033, 19.36], [8.581, 5.828, 18.089], [4.862, 7.24, 23.105], [3.114, 4.575, 24.211], [1.398, 1.782, 20.955], [1.364, 5.87, 24.58], [6.573, 9.229, 18.916], [3.201, 5.609, 20.575], [1.504, 7.026, 21.002], [3.452, 5.711, 16.134], [1.416, 8.457, 19.384], [1.324, 9.827, 20.823], [8.364, 3.432, 24.636], [3.1, 1.759, 18.989], [10.11, 5.822, 22.624], [8.128, 1.883, 17.548], [8.363, 1.988, 23.111], [7.033, 6.665, 15.521], [1.362, 3.429, 24.639], [3.106, 0.573, 22.625], [10.171, 2.382, 19.051], [3.113, 5.824, 22.625], [10.109, 0.573, 22.626], [3.193, 0.369, 20.531], [4.863, 8.679, 24.632], [6.61, 0.573, 22.625], [4.926, 2.939, 19.205], [9.459, 0.327, 15.838], [1.36, 0.621, 24.583], [6.615, 5.823, 22.621], [6.616, 3.102, 22.822], [3.112, 9.826, 24.209], [5.178, 2.882, 17.035], [4.596, 2.753, 13.094], [0.237, 3.774, 12.663], [8.779, 8.25, 17.163], [1.158, 8.031, 17.201], [5.467, 10.178, 17.288], [10.166, 7.437, 19.378], [8.695, 6.232, 15.98], [4.527, 7.097, 21.022], [6.066, 2.212, 14.373], [3.664, 7.861, 11.139], [1.979, 5.551, 17.266], [3.184, 2.811, 11.941], [3.903, 0.361, 16.249], [9.112, 2.178, 11.578], [5.803, 3.593, 12.045], [4.862, 1.813, 20.972], [10.489, 9.47, 16.488], [3.236, 5.744, 14.056], [4.944, 9.707, 20.797], [2.04, 3.402, 16.81], [5.789, 1.038, 18.75], [6.824, 5.304, 20.512], [2.937, 6.854, 18.878], [1.129, 8.556, 12.643], [3.62, 9.23, 13.752], [7.38, 2.082, 15.809], [1.638, 10.158, 15.229]]}, "structure_after_r2SCAN": {"cell_angstrom": [10.5, 10.5, 30.0], "elements": "O O O O O O O O O O Si O O Si O Si O Si Si Si O O Si O Si Si O O O O O O O O O Si Si Si Si O O O O Si Si Si Si O O O O O O Si O Si Si Si O Si Si O O O Si O O O O O O O Hf O O Hf O O O Hf Hf O Hf O Hf Hf Hf Hf O Hf O O Hf O O O Hf Hf Hf O O O O O O O O O O O O Hf Hf O Hf Hf O O O Hf O O Hf O O O O O Hf O O O O O O Hf O O Hf O O O O Hf O Ti O O O Ti O U O O O U O O O O O U Ti O O O Ti O O O U O", "tags": "0000001010011001100101110011100000010111111100110101001010111010101111111112112222111122112121221122222111122212112212111111212121221221221122221111111111111111111111111111", "positions_angstrom": [[5.554, 1.892, 6.337], [6.562, 4.452, 5.829], [10.26, 9.547, 7.775], [0.335, 1.472, 8.894], [4.855, 10.169, 7.702], [3.696, 0.195, 5.361], [8.238, 4.448, 12.42], [0.95, 10.071, 5.448], [0.223, 10.032, 18.497], [6.982, 8.707, 7.803], [5.445, 3.518, 6.632], [1.924, 6.844, 14.536], [4.601, 0.709, 11.665], [2.313, 3.588, 6.265], [0.058, 5.784, 8.04], [3.376, 7.199, 9.602], [0.562, 5.43, 10.518], [0.138, 5.9, 6.426], [1.889, 1.726, 8.497], [3.146, 10.347, 14.752], [4.656, 7.613, 8.607], [2.907, 5.61, 9.346], [0.633, 7.442, 13.727], [7.72, 3.623, 9.922], [2.177, 0.62, 5.821], [10.296, 10.442, 9.103], [4.954, 8.456, 17.208], [1.948, 0.411, 12.022], [7.202, 0.418, 11.871], [8.821, 9.131, 5.744], [3.919, 3.954, 6.174], [5.776, 3.847, 8.222], [0.394, 7.495, 6.076], [2.238, 0.575, 7.43], [6.264, 9.827, 5.561], [5.856, 10.167, 11.471], [7.304, 8.705, 6.189], [3.082, 1.302, 11.305], [1.261, 6.05, 9.194], [8.602, 9.569, 20.222], [8.837, 0.121, 9.81], [6.468, 5.553, 10.399], [10.495, 5.52, 16.016], [0.79, 5.124, 12.095], [7.601, 5.665, 6.272], [6.919, 4.729, 9.026], [8.713, 0.599, 11.359], [2.349, 5.268, 12.514], [7.612, 5.646, 7.894], [6.672, 0.059, 15.97], [9.173, 5.46, 5.825], [9.779, 10.271, 12.272], [2.057, 3.175, 7.813], [10.387, 9.056, 6.232], [0.712, 9.676, 10.191], [5.102, 0.3, 6.218], [4.304, 8.148, 12.636], [5.566, 8.991, 8.568], [1.446, 4.382, 20.748], [0.765, 9.827, 11.796], [7.077, 4.286, 11.307], [7.103, 7.134, 5.735], [3.438, 1.346, 14.128], [1.957, 2.213, 5.399], [9.234, 3.167, 12.756], [1.336, 4.87, 5.915], [5.875, 9.63, 9.979], [10.428, 6.224, 12.927], [4.542, 6.724, 13.364], [1.814, 7.624, 9.156], [2.88, 1.446, 9.726], [5.725, 8.868, 12.4], [3.67, 2.448, 15.939], [0.656, 4.925, 18.47], [3.963, 3.863, 14.361], [1.414, 7.152, 23.046], [8.101, 3.914, 16.303], [6.788, 3.762, 19.077], [8.414, 5.787, 24.522], [10.164, 4.487, 24.15], [4.916, 1.903, 23.049], [4.916, 5.784, 24.518], [10.276, 5.727, 20.516], [8.339, 1.51, 20.864], [8.64, 3.615, 18.41], [8.213, 7.818, 19.087], [6.662, 9.736, 24.148], [6.667, 4.491, 24.149], [5.08, 4.471, 20.63], [6.74, 0.189, 20.389], [6.663, 8.263, 22.756], [8.361, 6.75, 20.925], [1.413, 1.901, 23.05], [8.747, 4.385, 20.334], [1.413, 8.592, 24.571], [8.412, 0.534, 24.525], [4.876, 8.114, 19.307], [10.096, 0.516, 20.333], [10.162, 9.738, 24.149], [3.165, 3.013, 22.764], [10.164, 3.013, 22.762], [8.411, 8.593, 24.568], [4.918, 3.344, 24.575], [3.233, 9.362, 19.016], [8.842, 2.49, 14.148], [6.476, 6.584, 19.278], [3.278, 4.231, 18.839], [4.911, 0.534, 24.521], [10.164, 8.263, 22.759], [3.164, 8.264, 22.759], [10.017, 7.987, 14.753], [8.414, 7.151, 23.043], [1.577, 2.96, 19.314], [8.637, 5.705, 18.015], [4.913, 7.152, 23.044], [3.165, 4.487, 24.151], [1.44, 1.698, 20.881], [1.415, 5.783, 24.519], [6.617, 9.164, 18.86], [3.244, 5.523, 20.526], [1.556, 6.944, 20.926], [3.506, 5.675, 16.106], [1.451, 8.379, 19.33], [1.352, 9.748, 20.756], [8.415, 3.344, 24.575], [3.132, 1.685, 18.921], [10.161, 5.735, 22.563], [8.073, 1.78, 17.569], [8.414, 1.901, 23.05], [7.033, 6.528, 15.512], [1.413, 3.341, 24.578], [3.156, 0.486, 22.564], [10.219, 2.317, 18.967], [3.164, 5.736, 22.564], [10.16, 0.485, 22.565], [3.236, 0.29, 20.476], [4.914, 8.592, 24.572], [6.661, 0.486, 22.564], [4.957, 2.866, 19.158], [9.433, 0.268, 15.848], [1.411, 0.533, 24.523], [6.666, 5.736, 22.561], [6.667, 3.014, 22.761], [3.162, 9.739, 24.149], [5.222, 2.807, 16.984], [4.648, 2.695, 13.073], [0.257, 3.701, 12.626], [8.79, 8.147, 17.106], [1.197, 7.959, 17.146], [5.471, 10.117, 17.248], [10.198, 7.366, 19.331], [8.701, 6.131, 15.953], [4.57, 7.009, 20.947], [6.026, 2.117, 14.365], [3.656, 7.818, 11.126], [2.017, 5.51, 17.205], [3.213, 2.763, 11.933], [3.9, 0.293, 16.202], [9.092, 2.136, 11.53], [5.848, 3.522, 12.006], [4.908, 1.724, 20.907], [10.493, 9.389, 16.453], [3.272, 5.668, 14.017], [4.992, 9.621, 20.75], [2.089, 3.403, 16.711], [5.795, 0.948, 18.703], [6.863, 5.23, 20.476], [2.957, 6.761, 18.792], [1.134, 8.488, 12.596], [3.612, 9.167, 13.727], [7.457, 1.972, 15.755], [1.616, 10.099, 15.169]]}, "run_times": ["melt and quench of 2 cells with the learned potential PET-MAD, 64 runs (172 atoms): 2,239 to 7,518 s each on 4 vCPUs (AMD EPYC, Intel Xeon).", "r²SCAN relaxation, 127 runs (172 atoms): 419 to 7,161 s each on 16 vCPUs (AMD EPYC, Intel Xeon).", "HSE06 single point, 3 runs (172 atoms): 728 to 854 s each on 16 vCPUs (AMD EPYC)."]}